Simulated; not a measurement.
{"formula": "Cu2ZnSnSe4", "space_group": "I-42m", "property": "the band gap in LAK, TASK, mTASK or HLE17, semilocal stand-ins for a hybrid", "method": {"name": "a meta-GGA made for gaps, starting from the crystal as relaxed in r²SCAN", "program": "VASP 6.6.1", "settings": {"functional": "mTASK"}, "run_in": "mTASK", "in_general": "Each meta-GGA is self-consistent on the ground state's structure and magnetic order, without spin–orbit coupling. In our tests against measured gaps, mean errors for s–p semiconductors and wide-gap insulators were: TASK +0.1 and −0.5 eV, mTASK +0.4 and +0.5, LAK −0.2 and −2.4, HLE17 −0.3 and −1.7, and r²SCAN −0.6 and −2.5. All were low for oxides with empty d shells, and TASK averaged −0.7 in oxides and fluorides. VASP gives the levels, and our own scripts find the band edges. Any check in GPAW calls Libxc through a wrapper of our own for LAK and HLE17, and makes some of its PAW files afresh."}, "values": {"band_gap_in_mTASK_in_eV": 0.29, "excess_of_the_least_direct_gap_over_the_band_gap_in_mTASK_in_eV": 0}, "structure": {"cell": {"a": 5.689, "c": 11.422}, "sites": [["Cu", "4d", 0, 0.5, 0.25], ["Zn", "2a", 0, 0, 0], ["Sn", "2b", 0, 0, 0.5], ["Se", "8i", 0.2411, 0.2411, 0.1342]], "relaxed_in": "r²SCAN", "starting_structure": "a calculated one from the Materials Project"}, "notes_on_the_results": {"notes": ["Band gap in mTASK, by VASP, on the structure that r²SCAN gave: 0.29 eV, direct, at Γ.", "Band gap in r²SCAN itself, by our DFT code in the ground state: none, or under 0.05 eV, as the valence and conduction bands touch or nearly do. Both edges are at Γ. The bands cross or nearly do, for instance at Γ."], "on_the_method": {"caveats": ["This is the stannite ordering. Neutron studies find the kesterite ordering, with Cu and Zn partly mixed."]}}, "run_times": {"this_calculation": ["VASP, mTASK ground state and band-edge search (8 atoms, 147 k-points): 3.4 min on 16 vCPUs (AMD EPYC)."]}}